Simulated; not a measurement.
{"formula": "Sr4Mg3", "space_group": "P6/mmm", "property": "electric field gradients and quadrupole couplings", "method": {"name": "r²SCAN", "program": "dft", "known_error": "In our tests on 74 crystals, 83 quadrupole couplings of various elements lay typically 10% from the measured ones, and within 25% four times in five, though small ones can be far off."}, "notes": ["The gradients are for atoms at rest. Vzz is the tensor's principal value of largest size. A coupling is the size of eQVzz/h, for the isotope's tabulated quadrupole moment Q (Stone, IAEA, INDC(NDS)-0833, 2021). A site's number counts its element's sites in the structure's order."], "caution": "Some of these results are doubtful; see the notes after them.", "structure": {"cell": {"a": 6.714, "c": 7.184}, "sites": [["Sr", "2c", "1/3", "2/3", 0], ["Sr", "2e", 0, 0, 0.2594], ["Mg", "3g", 0.5, 0, 0.5]], "relaxed_in": "r²SCAN", "starting_structure": "a calculated one from the Alexandria database"}, "values": {"sites": {"Sr1": {"Vzz_1e21_V_per_m2": -2.89, "asymmetry": 0.0, "isotope": "87Sr", "quadrupole_coupling_size_MHz": 21.3, "highest_NQR_line_MHz": 3.55}, "Sr2": {"Vzz_1e21_V_per_m2": 5.93, "asymmetry": 0.0, "isotope": "87Sr", "quadrupole_coupling_size_MHz": 43.7, "highest_NQR_line_MHz": 7.29}, "Mg": {"Vzz_1e21_V_per_m2": -0.63, "asymmetry": 0.61, "Vzz_axis": "at right angles to c", "isotope": "25Mg", "quadrupole_coupling_size_MHz": 3.04, "highest_NQR_line_MHz": 0.856}}}, "ground_state": {"method": "r²SCAN", "program": "dft", "energy_above_hull_meV_per_atom": 101, "magnetic_order": "none", "kind_of_order_is_decided_in_this_method": false}, "notes_on_the_results": {"notes": ["At Mg, a coarser mesh of k-points changes the gradient by 6%.", "At Sr1 and Sr2, a coarser mesh of k-points may change the gradient by up to a quarter, or by 0.04 × 10²¹ V/m² where it is small.", "The remaining notes are on the crystal's structure and ground state.", "Another structure of this formula, one from Alexandria in space group I4/mmm, lies 40 meV per atom below the crystal.", "The magnetic order is undecided, since the lowest states are too close to rank with confidence."]}, "run_times": {"this_property": ["r²SCAN single point with electric field gradients (7 atoms, 12×12×12 k-mesh): 12 s on 16 vCPUs (Intel Xeon).", "r²SCAN single point with electric field gradients (7 atoms, 900 k-points): 25 s on 4 vCPUs (Intel Xeon).", "Together these used 4.9 vCPU-minutes."]}}